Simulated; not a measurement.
{"formula": "TaRhIrCu", "space_group": "F-43m", "property": "optical response and colour of a metal", "method": {"name": "r²SCAN", "program": "dft", "known_error": "In our tests on 21 metals, its reflectance near 633 nm missed the measured one by 4 percentage points in the median, but by 19 to 28 in copper, TiN and AuAl₂, and in an earlier test by 38 in VN."}, "notes": ["The spectrum is that of independent particles, without local fields or spin–orbit coupling. The free electrons' damping isn't calculated, but taken as 0.1 eV. The transitions between bands are smeared by 0.1 eV, and their lifetimes, which would smooth peaks and dips, are left out.", "A reflectance is a flat surface's at normal incidence, and the colour is that of its mirror reflection in daylight. They and ε are means over polarisations. The film is free-standing and has that mean ε, and the sunlight is AM1.5G. The sphere is far smaller than the wavelength, and a value for a range is a mean over photon energy. The dip is the lowest clear local minimum from 390 to 750 nm, and its place is only rough.", "r²SCAN puts the filled d bands of Cu too high, so any transitions from them begin too low, in a true metal by some tenths of an eV.", "The lowest plasmon is taken as the first energy at which ε₁ rises through zero with an ε₂ under 2, or under 5 if that zero is sharp. The strongest peak of energy loss can lie far higher. Over 8 eV ε₁ often grazes zero, so the plasmon can be many eV wide, and another zero could have counted. Its energy hasn't been tested against measurement."], "values": {"unscreened_plasma_energy_of_free_electrons_eV": 3.02, "lowest_plasmon_eV": 15.41, "interband_onset_eV": null, "reflectance_percent": {"450 nm": 55, "550 nm": 48, "633 nm": 49, "650 nm": 48}, "permittivity_at_633_nm": {"ε1": 8.7, "ε2": 20}, "dip_in_reflectance": {"wavelength_nm": 520, "reflectance_percent": 47}, "interband_ε2": {"0.5 eV": 56, "0.75 eV": 48, "1 eV": 44, "1.25 eV": 43, "1.5 eV": 41, "2 eV": 22, "3 eV": 23, "5 eV": 11}, "colour_CIELAB": {"L*": 76, "a*": 5, "b*": -4, "C*": 7}, "sunlight_absorbed_by_an_opaque_piece_percent": 43, "daylight_through_a_10_nm_film_percent": 22, "absorption_of_a_small_sphere_in_water_um2_per_um3": {"400 to 700 nm": 9.6, "700 to 1350 nm": 3.8}, "mean_interband_ε2_from_800_to_2500_nm": 46}, "structure": {"cell": {"a": 6.122}, "sites": [["Ta", "4a", 0, 0, 0], ["Rh", "4c", 0.25, 0.25, 0.25], ["Ir", "4d", 0.75, 0.75, 0.75], ["Cu", "4b", 0.5, 0.5, 0.5]], "relaxed_in": "r²SCAN", "starting_structure": "a calculated one from the Alexandria database"}, "ground_state": {"method": "r²SCAN", "program": "dft", "energy_above_hull_meV_per_atom": 26, "magnetic_order": "none"}, "notes_on_the_results": {"notes": ["The mean ε₁ first rises through zero at 0.38 eV, but with an ε₂ of 73 that is too damped to count as a plasmon. The lowest zero that is sharp, or has little loss, is the plasmon at 15.41 eV.", "Up to 8 eV, the mean ε₂ of the transitions between bands has a local peak of 29 at 2.8 eV. It is already over 1 at 0.3 eV, the lowest energy that is looked at, so no onset is given. A clear window, in which it stays under 1 just above the plasmon, is looked for only where the plasmon lies under 5 eV.", "Between 0.5 and 5 eV, a small sphere of it in water absorbs with its most prominent peak at 3.72 eV, where its cross-section for each volume is 20 μm² per μm³ and ε is 1.7 + 19i. By 5 eV that cross-section has risen further, to 48. The sphere's plasmon needs ε₁ near −3.5 and a small ε₂."]}, "run_times": {"this_property": ["r²SCAN single point with independent-particle optics (4 atoms, 1,024 k-points, 68 bands, k·p interpolation between the k-points): 33 s on 4 vCPUs (AMD EPYC)."]}}